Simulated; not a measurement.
{"title": "C₂H₂(g) → C₂H₂*, at neighbouring atoms of two dimers in one row (bare Si and bare Si) on Si(001)-2×1", "sort": "addition to dangling bonds", "process": "epitaxy on Si from the vapour, or its doping, pretreatment or contamination", "equation": "C₂H₂(g) → C₂H₂*", "surface": "Si(001)-2×1: rows of dimers, eight to a cell. It is clean. The site is neighbouring atoms of two dimers in one row (Si and Si), which are bare. In the equation, * marks a group on the surface.", "molecules": ["acetylene"], "series": [{"series": "addition to dangling bonds, as the reaction changes (crystal: Si; face: (001)-2×1; cover of the other sites: none; at neighbouring atoms of two dimers in one row (bare Si and bare Si))", "what_changes": "the reaction", "here": "C₂H₂(g) → C₂H₂*"}, {"series": "addition to dangling bonds, as the site changes (reaction: C₂H₂(g) → C₂H₂*; crystal: Si; face: (001)-2×1; cover of the other sites: none)", "what_changes": "the site", "here": "at neighbouring atoms of two dimers in one row (bare Si and bare Si)"}, {"series": "addition to dangling bonds, as the crystal changes (reaction: C₂H₂(g) → C₂H₂*; face: (001)-2×1; cover of the other sites: none; site: neighbouring atoms of two dimers in one row)", "what_changes": "the crystal", "here": "Si, at neighbouring atoms of two dimers in one row (bare Si and bare Si)"}, {"series": "addition to dangling bonds, as the site's atoms change (reaction: C₂H₂(g) → C₂H₂*; crystal: Si; face: (001)-2×1; cover of the other sites: none; site: neighbouring atoms of two dimers in one row)", "what_changes": "the site's atoms", "here": "at neighbouring atoms of two dimers in one row (bare Si and bare Si)"}], "method": {"slab": "The slab has 7 atomic layers, and was built at the bulk's r²SCAN+rVV10 lattice constants. Its lowest two layers are held, as is the underside's ending of H. The top's reconstruction and cover were chosen, and weren't tested against others. For this record DFT relaxed all but the 64 held atoms of the slab's 144 (Si₁₁₂H₃₂), in a periodic cell of 15.37 by 15.37 Å at 90° (2.36 nm²) that is 25 Å high.", "dft": "Plane-wave PAW DFT in our DFT code, with a cutoff of 510 eV (around which the plane waves fade out), the single k-point (0.25, 0.25), Gaussian smearing of 0.02 eV and a dipole correction. Each gas is one molecule in a box, at the same cutoff. Structures were converged on r²SCAN+rVV10's own forces, to 0.03 eV/Å unless a doubt says otherwise, by our optimiser, in which a learned potential only chooses the next point. Each energy is then a single point with a search for lower electronic states, magnetic ones included. The values in HSE06-D3(BJ), rev-vdW-DF2 and RPBE are such single points on r²SCAN+rVV10's structures, and not those methods' own minima or saddles. RPBE has no dispersion term, so can put a state that dispersion binds, as it does a large adsorbed molecule, far too high.", "search": "Paths were searched with the potential PET-MAD (PET-MAD-S 1.6, learned from r²SCAN without spin), with D3(BJ) added. From 1 choice of reacting atoms it relaxed 98 poses with the bonds half made, tried to climb from 7 of them to saddles, and drove the bonds from 10 other starts, and found 9 paths, repeats included. One of the lowest paths was then tried in DFT. Each saddle has a negative curvature in DFT, and was followed down on both sides. A lower path, or another reaction altogether, may exist. Any barrier between the gas and the path's start wasn't searched for in DFT.", "zero_point_terms": "They are harmonic, from the vibrations of 11 atoms at and around the reacting bonds, with all the others held. Each is for r²SCAN+rVV10's own states, and needn't suit a method whose value is between others.", "warnings": "The optimiser's points go through the program's interface for dynamics, which can warn of a trajectory's energy whenever the search jumps to an unrelated structure. A real change of electronic state at a given structure shows against its single point, and is then listed as a doubt."}, "known_errors": ["This sort of step missed our check against measurements. Against the measured activation energy of acetylene's sticking on Si(001), with zero-point terms added and the lowest of our mechanisms, r²SCAN+rVV10 was 0.50 eV too low (311% of its size). On the same structures the error was 0.48 eV (302%) in HSE06-D3(BJ), 0.41 eV (255%) in rev-vdW-DF2, 0.01 eV (6%) in RPBE. An apparent activation energy of sticking is only a rough measure of the saddle's energy from the gas.", "In 94 random steps of this kind, a second search with two to four times the tries found a path more than 0.1 eV lower, or one with no barrier, in 6, where barriers averaged 1.0 eV. Six slower ones hadn't ended, and neither search can find a mechanism that wasn't among its routes.", "On our structures, mostly of non-metals, VASP's single points repeated 133 of r²SCAN+rVV10's barriers to 0.008 eV on average (1% of their mean size), and 159 reaction energies to 0.012 eV (1%). A finer k-mesh moved such values by under 0.01 eV on average (under 1%), and by 0.17 eV at most.", "Energies are electronic ones, extrapolated to no smearing, with no zero-point, thermal or entropy terms and no spin–orbit coupling. They hold for this slab and coverage, and the slab's size wasn't varied for this case."], "doubts": ["Some of these results are doubtful; see the notes after them."], "reacting_bonds": {"site_and_mechanism": "one C atom bonds to each site", "bonds_to_form": ["C145–Si11", "C146–Si15"]}, "outcome": "One saddle was found on the path.", "values": [{"quantity": "barrier", "definition": "The energy of the saddle less that of the path's start.", "eV": null, "withheld_because": ["In the path's start the gas has already added across two atoms of the surface, so the path from there only rearranges that product."]}, {"quantity": "saddle's energy from the gas", "definition": "The energy of the saddle less that of the reactants apart. It's negative where the saddle lies below the gas's level.", "eV": null, "withheld_because": ["In the path's start the gas has already added across two atoms of the surface, so the path from there only rearranges that product."]}, {"quantity": "reverse barrier", "definition": "The energy of the saddle less that of the path's end.", "eV": null, "withheld_because": ["In the path's start the gas has already added across two atoms of the surface, so the path from there only rearranges that product."]}, {"quantity": "adsorption energy", "definition": "The energy of the adsorbed complex less that of the reactants apart. It's negative where the gas binds, before it reacts. Only places near the reacting sites were searched.", "eV": {"r²SCAN+rVV10": -0.73, "HSE06-D3(BJ)": -0.74, "rev-vdW-DF2": -0.62, "RPBE": -0.16}, "agreement": "The slab's 3 methods with dispersion agree on the sign, and span 0.12 eV, or 16% of r²SCAN+rVV10's value. RPBE, without dispersion, has the same sign as r²SCAN+rVV10.", "zero_point_term_to_add_eV": {"r²SCAN+rVV10": 0.02}}, {"quantity": "reaction energy", "definition": "The energy of the path's end less that of the reactants apart. It's negative where the step releases energy. The product is the minimum in which this path ends, relaxed again from a start with unpaired spins, and may not be the lowest.", "eV": {"r²SCAN+rVV10": -2.97, "HSE06-D3(BJ)": -2.92, "rev-vdW-DF2": -2.52, "RPBE": -2.08}, "agreement": "The slab's 3 methods with dispersion agree on the sign, and span 0.45 eV, or 15% of r²SCAN+rVV10's value. RPBE, without dispersion, has the same sign as r²SCAN+rVV10.", "zero_point_term_to_add_eV": {"r²SCAN+rVV10": 0.15}}], "notes": ["The first search's path had its top at -0.59 eV from the reactants apart in r²SCAN+rVV10, and a saddle at which none of the step's bonds was clearly changing. So the search was repeated from another seed. That gave a path whose saddles and end reach -0.59 eV, and whose last energy, with any further reactions, is -2.97 eV. It was less sound or not clearly better, so this record gives the first. The first's last energy is -2.97 eV.", "No rate is given, since the barrier or the vibrations that were calculated don't support one.", "HSE06-D3(BJ)'s values are less sure, since the program warned of the surface before the step, the path's start, the saddle, the path's end and the adsorbed complex (dispersion reference change)."], "states": {"about": "All of these are r²SCAN+rVV10's, unless a key names another method. An atom's number is its place in the cell, and a bonded neighbour is any atom within about 1.3 times the sum of the covalent radii, which at a saddle can be a mere contact. Energies count from the surface before the step, with any arriving gas far away. An imaginary wavenumber is from DFT's curvature along a direction that the optimiser's model gave, so its size is a lower limit. Stiff vibrations are the harmonic ones above 1300 cm⁻¹, of the atoms around the reacting bonds alone. Bader's charges are left out where their basins were doubtful, and on a slab with covalent bonds between like atoms, where their signs can mislead. Löwdin's are on another scale, and are too positive by the electrons that their orbitals miss, as their mean shows. Atoms' moments are Hirshfeld's. A slab's gap and edges are those of the whole thin slab at its k-points, surface states and underside included, so they aren't the material's own. Those points omit Γ, so they can overstate even the slab's gap, and serve only to compare states. Where a molecule has no bound empty level, its LUMO is a state of its box. The dipole is the whole cell's, and is positive where its positive end is on top.", "in_order": [{"state": "the surface before the step", "is": "a minimum", "bonded_neighbours_Å": {"Si11": "Si12 2.34, Si23 2.39, Si27 2.39", "Si15": "Si27 2.33, Si31 2.33, Si16 2.34"}, "loewdin_charges_e": {"Si11": -0.12, "Si15": 0.24, "mean of all atoms": 0.04}, "gap_eV": {"r²SCAN+rVV10": 0.58, "HSE06-D3(BJ)": 0.96}, "band_edges_from_the_vacuum_eV": {"r²SCAN+rVV10": {"highest_filled": -5.34, "lowest_empty": -4.76}, "HSE06-D3(BJ)": {"highest_filled": -5.51, "lowest_empty": -4.55}}, "dipole_e_Å": -0.33}, {"state": "the arriving gas", "is": "a molecule of C₂H₂", "stiff_vibrations_per_cm": [2062, 3416, 3518], "bonded_neighbours_Å": {"C145": "H148 1.06, C146 1.20", "C146": "H147 1.06, C145 1.20"}, "loewdin_charges_e": {"C145": -0.16, "C146": -0.16, "mean of all atoms": 0.05}, "homo_lumo_gap_eV": {"r²SCAN+rVV10": 7.35, "HSE06-D3(BJ)": 7.76}}, {"state": "the adsorbed complex", "is": "a minimum off the path, the lowest that was found with the gas whole, which may lie at another site", "energy_eV": -0.73, "lengths_Å": {"C145–Si15": 2.06, "C146–Si15": 2.24}, "stiff_vibrations_per_cm": [1848, 3243, 3355], "bonded_neighbours_Å": {"Si15": "C145 2.06, C146 2.24, Si27 2.37, Si31 2.40, Si16 2.43", "C145": "H148 1.08, C146 1.23, Si15 2.06", "C146": "H147 1.07, C145 1.23, Si15 2.24"}, "loewdin_charges_e": {"Si15": 0.35, "C145": -0.16, "C146": -0.07, "mean of all atoms": 0.04}, "gap_eV": {"r²SCAN+rVV10": 0.61, "HSE06-D3(BJ)": 0.99}, "dipole_e_Å": -0.02, "other_bonds_since_the_reactants": "Si15–C145 formed"}, {"state": "the path's start", "is": "a minimum", "energy_eV": -1.26, "lengths_Å": {"C145–Si11": 3.07, "C146–Si15": 1.83}, "stiff_vibrations_per_cm": [1532, 3015, 3148], "bonded_neighbours_Å": {"Si11": "Si12 2.32, Si23 2.35, Si27 2.38", "Si15": "C146 1.83, Si31 2.33, Si16 2.34", "C145": "H148 1.10, C146 1.34, Si27 1.91", "C146": "H147 1.09, C145 1.34, Si15 1.83"}, "loewdin_charges_e": {"Si11": -0.13, "Si15": 0.59, "C145": -0.34, "C146": -0.39, "mean of all atoms": 0.04}, "gap_eV": {"r²SCAN+rVV10": 0.61, "HSE06-D3(BJ)": 0.99}, "dipole_e_Å": -0.23, "other_bonds_since_the_reactants": "Si27–C145 formed, and Si15–Si27 parted"}, {"state": "the saddle", "is": "a saddle", "energy_eV": -0.59, "lengths_Å": {"C145–Si11": 3.43, "C146–Si15": 2.04}, "imaginary_wavenumber_per_cm": 91, "stiff_vibrations_per_cm": [1784, 3106, 3388], "bonded_neighbours_Å": {"Si11": "Si12 2.35, Si27 2.36, Si23 2.39", "Si15": "C146 2.04, Si27 2.34, Si31 2.37, Si16 2.44", "C145": "H148 1.07, C146 1.24", "C146": "H147 1.09, C145 1.24, Si15 2.04"}, "loewdin_charges_e": {"Si11": -0.17, "Si15": 0.31, "C145": 0.0, "C146": -0.27, "mean of all atoms": 0.04}, "gap_eV": {"r²SCAN+rVV10": 0.57, "HSE06-D3(BJ)": 0.94}, "dipole_e_Å": 0.04}, {"state": "the path's end", "is": "a minimum", "energy_eV": -2.97, "lengths_Å": {"C145–Si11": 1.91, "C146–Si15": 1.91}, "stiff_vibrations_per_cm": [1463, 3081, 3105], "bonded_neighbours_Å": {"Si11": "C145 1.91, Si27 2.32, Si12 2.40, Si23 2.41", "Si15": "C146 1.91, Si27 2.32, Si16 2.40, Si31 2.41", "C145": "H148 1.09, C146 1.35, Si11 1.91", "C146": "H147 1.09, C145 1.35, Si15 1.91"}, "loewdin_charges_e": {"Si11": 0.33, "Si15": 0.32, "C145": -0.35, "C146": -0.34, "mean of all atoms": 0.04}, "moments_muB": {"cell": 0.0, "Si16": -0.56, "Si12": 0.56}, "gap_eV": {"r²SCAN+rVV10": 0.53, "HSE06-D3(BJ)": 0.88}, "dipole_e_Å": -0.03}]}, "structures": {"about": "Positions in Å of the reacting groups and the atoms that hold them, with the vacuum along +z. The slab is periodic in its plane, so two bonded atoms may be printed a cell apart. The minima and saddles are r²SCAN+rVV10's.", "the path's start": "Si11 8.32 7.50 15.19; Si12 10.53 7.74 14.52; Si15 8.86 11.95 15.06; Si16 11.18 11.73 15.36; Si23 7.81 5.73 13.73; Si27 7.60 9.38 13.92; Si31 7.91 13.56 13.67; C145 7.02 10.26 15.51; C146 7.59 11.27 16.18; H147 7.27 11.60 17.17; H148 6.19 9.69 15.95", "the saddle": "Si11 8.31 7.76 15.17; Si12 10.57 7.72 14.53; Si15 8.54 11.51 14.83; Si16 10.93 11.53 15.31; Si23 7.77 5.87 13.82; Si27 7.82 9.56 13.73; Si31 7.81 13.51 13.79; C145 7.46 10.40 17.20; C146 7.71 11.51 16.69; H147 7.64 12.54 17.02; H148 7.29 9.39 17.50", "the path's end": "Si11 8.42 7.96 14.96; Si12 10.80 7.71 14.91; Si15 8.36 11.30 14.96; Si16 10.75 11.47 14.92; Si23 7.74 5.91 13.91; Si27 7.85 9.63 13.44; Si31 7.77 13.41 13.94; C145 7.86 8.94 16.50; C146 7.85 10.29 16.50; H147 7.61 10.80 17.44; H148 7.64 8.43 17.44"}, "notes_on_the_results": {"doubts": ["A further relaxation, which began with an unpaired electron on each lone dangling bond, lowered the path's end by 0.18 eV in r²SCAN+rVV10, and the values use that form. The way to it wasn't calculated, and any other state with two such bonds may be too high by about as much.", "A rough scan along part of the path rose 0.54 eV above every state that is given. Scans can overshoot, but a higher saddle may have been missed.", "By the path's start, Si15–Si27 parted too. The equation doesn't show that, and the energies include it.", "One of the potential's lowest adsorbed complexes reacted as DFT relaxed it, by this step or another, so there may be a way with no barrier, or a deeper well before the saddle.", "At the saddle none of the step's own bonds is clearly forming or breaking: each is either well beyond a bond's length or little changed by the unstable mode, in which H147 moves most. So it's either a very loose saddle or that of another motion on the way, such as a group's turning. Values that rest on it are this path's, and a better path may lie lower."]}, "run_times": ["relaxations with the learned potential PET-MAD and D3(BJ) (144 atoms): 34 s on 8 vCPUs (AMD EPYC).", "r²SCAN+rVV10 relaxation in our DFT code, with the learned potential PET-MAD choosing the steps, 11 runs (144 to 150 atoms): 44 to 420 s each on 16 vCPUs (AMD EPYC, Intel Xeon).", "r²SCAN+rVV10 single point in our DFT code, with a search for lower electronic states, 15 runs (144 to 148 atoms): 110 to 352 s each on 16 vCPUs (AMD EPYC, Intel Xeon).", "search for the step's paths with the learned potential PET-MAD and D3(BJ), 2 runs (148 atoms): 3,209 to 6,490 s each on 16 vCPUs (AMD EPYC).", "r²SCAN+rVV10 relaxation of a molecule in our DFT code, with the learned potential PET-MAD choosing the steps (4 atoms): 30 s on 8 vCPUs (AMD EPYC).", "r²SCAN+rVV10 single point of a molecule in our DFT code, with a search for lower electronic states (4 atoms): 27 s on 8 vCPUs (AMD EPYC).", "r²SCAN+rVV10 search for saddles and their ends in our DFT code, with the learned potential PET-MAD choosing the steps, 2 runs (148 atoms): 1,128 to 1,492 s each on 16 vCPUs (AMD EPYC).", "rev-vdW-DF2 single point of a molecule in our DFT code, with a search for lower electronic states (4 atoms): 10 s on 8 vCPUs (AMD EPYC).", "RPBE single point of a molecule in our DFT code, with a search for lower electronic states (4 atoms): 5 s on 8 vCPUs (AMD EPYC).", "HSE06-D3(BJ) single point of a molecule in our DFT code, with a search for lower electronic states (4 atoms): 11 s on 8 vCPUs (AMD EPYC).", "rev-vdW-DF2 single point in our DFT code, with a search for lower electronic states, 2 runs (144 to 148 atoms): 54 to 102 s each on 16 vCPUs (AMD EPYC).", "RPBE single point in our DFT code, with a search for lower electronic states, 2 runs (144 to 148 atoms): 43 to 74 s each on 16 vCPUs (AMD EPYC).", "HSE06-D3(BJ) single point in our DFT code, with a search for lower electronic states, 2 runs (144 to 148 atoms): 22 s each on one H200.", "rev-vdW-DF2 single points on 3 structures in our DFT code, with a search for lower electronic states, 2 runs (148 atoms): 293 to 645 s each on 16 vCPUs (AMD EPYC, Intel Xeon).", "RPBE single points on 3 structures in our DFT code, with a search for lower electronic states, 2 runs (148 atoms): 202 to 319 s each on 16 vCPUs (AMD EPYC).", "HSE06-D3(BJ) single points on 3 structures in our DFT code, with a search for lower electronic states, 2 runs (148 atoms): 2,927 to 4,617 s each on 16 vCPUs (AMD EPYC 9755, Intel Xeon).", "r²SCAN+rVV10 force constants by finite differences in our DFT code, 8 runs (144 to 148 atoms): 349 to 3,898 s each on 16 vCPUs (AMD EPYC, Intel Xeon).", "r²SCAN+rVV10 force constants by finite differences in our DFT code (4 atoms): 42 s on 8 vCPUs (AMD EPYC)."]}